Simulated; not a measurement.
{"material": "amorphous SiO₂/largely crystalline HfO₂ with an oxide layer of 50% W and 50% Zr", "family": "dipole layers between amorphous silica and largely crystalline hafnia", "design": {"dopant": "W", "codopant": "Zr", "share": 50}, "added_cations_1e14_per_cm2": {"W": 3.63, "Zr": 3.63}, "method": "Learned potentials made this structure. NEP89 quenched the two films, and PET-MAD relaxed them, and then, with every mass set to 25 u, melted the middle of the stack at 5000 K, held it at 3200 K for 4.5 ps, cooled it to 1400 K in 9 ps and then to 100 K, and relaxed it. r²SCAN at 500 eV (PAW, Γ point, dipole correction) then relaxed it for up to 12 steps, towards 0.12 eV/Å. Atoms tagged 0 stayed where the potentials put them, and those tagged 2 moved as one body. The undoped stacks' and crystalline oxides' values were calculated beforehand in the DFT code, with the same PAW files. A threshold shift is the vacuum step of a blank, which is the same stack with a layer of HfO₂, less this stack's.", "check_against_measurements": "This method missed its check: for six elements, differences between mean shifts were 0.32 V off, where 0.25 was allowed and predicting no change gives 0.44. That supports a large change's direction, and not its size. The other quantities are unchecked. No measured shift was compared for W. No measured shift was compared for Zr.", "limits": "There is no silicon channel, gate metal or fixed charge, and the layer was put at the interface by hand. The potentials have no explicit long-range electrostatics. PET-MAD's energies favour large dipoles more than r²SCAN's do, so it probably exaggerates differences between layers. The slab's free faces can set its gap. The melt's height is fixed by an assumed volume for each oxide, which the added thickness mostly repeats.", "note": "This is one small glass. Its step scatters from glass to glass by 0.6 to 1.2 V, depending on the layer, so only the mean of many is a prediction. A state's shares are as the DFT code divides it among the atoms, and another division would give other shares.", "zero_of_the_shifts": "The blank only adds HfO₂ to HfO₂, which should shift nothing, yet its vacuum step lies 0.26 ± 0.05 V from that of the stack with no layer, for an unknown cause. So the zero of these shifts is unsure by about that much, and those from the blank were mostly more negative than the measured ones. This layer's mean shift is negative from the blank and positive from the stack with no layer, so the calculation doesn't show which way it moves a threshold.", "threshold_shift_of_all_cells_V": {"mean": -0.053, "standard_error": 0.065, "cells": 128, "mean_from_the_stack_with_no_layer": 0.211}, "r2SCAN": {"vacuum_step_hafnia_less_silica_eV": -2.697, "slab_gap_eV": 1.62, "highest_filled_state_shares": {"O": 0.92, "Si": 0.08, "Hf": 0.0, "Zr": 0.0, "W": 0.0}, "lowest_empty_state_shares": {"O": 0.39, "Si": 0.0, "Hf": 0.03, "Zr": 0.04, "W": 0.55}, "threshold_shift_V": 1.721, "largest_force_left_eV_per_angstrom": 0.073, "dopants": {"W": {"effective_coordination_number": 4.27, "oxygen_bond_angstrom": 1.824, "share_of_its_oxygens_on_Si": 0.0, "share_of_its_oxygens_on_Hf": 0.56}, "Zr": {"effective_coordination_number": 5.01, "oxygen_bond_angstrom": 2.063, "share_of_its_oxygens_on_Si": 0.32, "share_of_its_oxygens_on_Hf": 0.41}}, "Si_O_Si_bridges": 45, "oxygens_on_one_Si": 6, "O_O_bonds": 0}, "structure_from_the_learned_potentials": {"cell_angstrom": [10.5, 10.5, 30.0], "elements": "O O O O O O Si O Si Si Si O O O O O Si Si Si O O O O O O Si Si Si O O O Si O O O O Si O O O O Si O O O O Si Si O O Si Si O O Si O O O O O Si Si Si Si O O O Si O O O Si O O Hf O O Hf O Hf O O O Hf O Hf O O O O Hf O Hf Hf Hf Hf O O O O O O Hf O O O Hf O Hf O O O O Hf O O Hf Hf O O O Hf O O Hf O Hf O O O Hf Hf O O O Hf Hf O O O O Hf O O O O Zr O O O O Zr O O O O O O W O O O O W W O Zr O Zr O O W", "tags": "1011100110110100010100100110001000010111100100001000111100111110010101012111221222212211122121112112112221111211222212122112211221112212211122211111111111111111111111111111", "positions_angstrom": [[7.817, 2.366, 10.011], [5.072, 6.774, 6.438], [6.302, 6.071, 10.987], [8.318, 4.146, 11.73], [8.122, 7.96, 17.814], [7.881, 7.636, 6.1], [1.552, 8.604, 6.443], [5.76, 9.06, 10.48], [3.076, 5.62, 9.673], [4.148, 9.952, 6.275], [8.275, 0.346, 12.733], [3.837, 6.748, 10.556], [2.979, 3.093, 6.345], [3.628, 2.436, 12.376], [3.766, 5.393, 8.167], [9.77, 1.144, 8.532], [4.413, 2.364, 6.576], [5.572, 9.288, 12.085], [8.202, 1.289, 8.936], [3.369, 4.18, 10.395], [1.189, 4.68, 7.926], [5.832, 3.13, 6.268], [1.808, 0.6, 12.025], [2.469, 7.542, 7.307], [9.342, 5.638, 5.379], [10.326, 9.42, 14.236], [3.376, 0.92, 11.832], [9.357, 4.074, 5.826], [6.7, 7.83, 8.292], [0.802, 9.751, 7.306], [1.535, 6.216, 9.684], [0.252, 5.694, 8.788], [4.373, 0.968, 5.728], [9.897, 6.681, 7.787], [2.63, 5.498, 5.844], [8.283, 8.057, 10.321], [3.447, 0.871, 8.729], [7.564, 1.805, 12.651], [0.688, 9.914, 9.965], [5.794, 3.283, 11.32], [9.805, 8.017, 14.782], [7.42, 2.819, 6.548], [1.883, 1.278, 8.546], [4.427, 5.133, 12.564], [0.444, 3.66, 5.738], [4.423, 2.023, 8.164], [1.805, 4.212, 6.47], [0.62, 0.262, 8.546], [7.046, 9.78, 12.612], [3.784, 10.035, 7.868], [9.432, 7.019, 6.247], [6.34, 7.835, 6.714], [4.424, 10.364, 12.526], [9.707, 5.179, 9.947], [7.087, 8.824, 9.557], [0.4, 9.152, 12.719], [8.34, 2.939, 5.14], [7.462, 1.465, 7.481], [5.103, 7.82, 12.642], [3.776, 0.743, 10.278], [4.274, 3.751, 11.682], [10.021, 4.316, 11.442], [4.926, 6.475, 11.733], [3.541, 6.37, 6.892], [8.438, 3.956, 7.224], [7.635, 10.307, 9.268], [2.795, 9.296, 5.57], [7.329, 2.878, 11.46], [5.598, 9.187, 6.15], [9.445, 0.396, 11.584], [0.24, 7.899, 5.703], [0.478, 10.295, 11.537], [7.74, 3.05, 22.842], [0.942, 9.992, 15.308], [9.873, 8.381, 19.173], [6.37, 4.83, 20.896], [7.739, 10.051, 22.842], [3.901, 1.296, 23.339], [8.898, 3.048, 19.332], [1.235, 6.545, 24.434], [7.783, 1.298, 24.799], [10.267, 6.547, 23.04], [10.266, 3.047, 23.042], [7.484, 3.021, 20.765], [2.53, 4.796, 24.81], [1.236, 3.045, 24.435], [6.302, 8.266, 21.122], [8.845, 8.353, 21.142], [6.35, 1.302, 20.902], [7.783, 4.798, 24.797], [6.49, 3.045, 24.429], [3.642, 4.734, 21.13], [9.153, 4.796, 23.327], [10.135, 4.722, 19.548], [2.224, 6.536, 20.712], [7.492, 10.045, 20.765], [0.089, 1.296, 24.855], [1.105, 4.78, 20.979], [3.972, 3.188, 16.17], [5.343, 1.295, 24.86], [5.793, 5.067, 17.477], [3.579, 1.313, 21.052], [1.236, 10.045, 24.435], [0.089, 4.797, 24.856], [2.489, 6.549, 22.853], [3.713, 6.601, 19.325], [4.968, 4.908, 19.466], [8.866, 4.742, 21.234], [2.29, 3.044, 20.682], [10.266, 10.046, 23.044], [1.054, 8.248, 20.56], [1.062, 1.329, 20.812], [5.014, 10.046, 23.047], [6.49, 6.545, 24.428], [2.53, 1.299, 24.811], [5.342, 8.295, 24.86], [4.902, 8.31, 19.65], [9.153, 1.296, 23.327], [1.053, 3.125, 18.937], [2.488, 3.05, 22.852], [7.74, 6.55, 22.842], [7.588, 6.583, 20.816], [0.448, 8.158, 17.453], [2.531, 8.298, 24.809], [3.902, 8.296, 23.337], [8.873, 1.3, 21.173], [10.084, 1.338, 19.355], [5.343, 4.796, 24.86], [7.782, 8.297, 24.796], [9.65, 4.645, 17.44], [2.163, 10.043, 20.664], [5.877, 3.048, 17.012], [0.088, 8.295, 24.857], [5.014, 3.046, 23.047], [6.258, 6.692, 19.193], [6.49, 10.045, 24.429], [9.154, 8.296, 23.326], [7.904, 6.839, 13.188], [3.557, 8.337, 21.218], [5.291, 1.254, 17.419], [5.014, 6.545, 23.045], [3.901, 4.795, 23.338], [2.488, 10.052, 22.853], [3.587, 3.186, 18.973], [0.801, 6.113, 15.661], [6.101, 3.056, 19.085], [9.308, 6.171, 14.343], [5.558, 7.897, 16.839], [3.505, 9.879, 19.13], [9.918, 1.662, 17.212], [1.066, 6.198, 18.881], [8.19, 6.39, 11.342], [2.673, 5.089, 17.29], [2.817, 7.975, 16.717], [7.706, 6.126, 15.794], [9.097, 6.468, 19.472], [7.68, 2.9, 16.279], [8.862, 10.154, 19.237], [9.487, 3.246, 16.365], [0.859, 10.185, 18.889], [6.082, 9.916, 19.256], [10.086, 5.65, 12.433], [0.432, 3.098, 11.395], [6.859, 6.834, 17.218], [1.674, 6.601, 17.077], [9.547, 3.957, 14.73], [4.952, 1.116, 19.351], [9.106, 0.026, 14.103], [1.765, 9.763, 17.051], [2.445, 1.245, 17.293], [1.099, 3.28, 16.148], [2.501, 3.054, 17.192]]}, "structure_after_r2SCAN": {"cell_angstrom": [10.5, 10.5, 30.0], "elements": "O O O O O O Si O Si Si Si O O O O O Si Si Si O O O O O O Si Si Si O O O Si O O O O Si O O O O Si O O O O Si Si O O Si Si O O Si O O O O O Si Si Si Si O O O Si O O O Si O O Hf O O Hf O Hf O O O Hf O Hf O O O O Hf O Hf Hf Hf Hf O O O O O O Hf O O O Hf O Hf O O O O Hf O O Hf Hf O O O Hf O O Hf O Hf O O O Hf Hf O O O Hf Hf O O O O Hf O O O O Zr O O O O Zr O O O O O O W O O O O W W O Zr O Zr O O W", "tags": "1011100110110100010100100110001000010111100100001000111100111110010101012111221222212211122121112112112221111211222212122112211221112212211122211111111111111111111111111111", "positions_angstrom": [[7.802, 2.351, 10.02], [5.072, 6.774, 6.438], [6.296, 6.05, 10.954], [8.335, 4.1, 11.736], [7.986, 7.772, 17.56], [7.881, 7.636, 6.1], [1.552, 8.604, 6.443], [5.762, 9.046, 10.479], [3.076, 5.61, 9.668], [4.148, 9.952, 6.275], [8.272, 0.296, 12.738], [3.832, 6.733, 10.562], [2.979, 3.093, 6.345], [3.617, 2.412, 12.376], [3.766, 5.393, 8.167], [9.77, 1.144, 8.532], [4.413, 2.364, 6.576], [5.57, 9.263, 12.082], [8.202, 1.289, 8.936], [3.378, 4.169, 10.393], [1.189, 4.68, 7.926], [5.832, 3.13, 6.268], [1.807, 0.541, 12.047], [2.469, 7.542, 7.307], [9.342, 5.638, 5.379], [10.302, 9.295, 14.188], [3.366, 0.891, 11.83], [9.357, 4.074, 5.826], [6.7, 7.83, 8.292], [0.802, 9.751, 7.306], [1.529, 6.202, 9.697], [0.252, 5.694, 8.788], [4.373, 0.968, 5.728], [9.897, 6.681, 7.787], [2.63, 5.498, 5.844], [8.281, 8.057, 10.328], [3.447, 0.871, 8.729], [7.565, 1.764, 12.668], [0.678, 9.9, 9.955], [5.797, 3.255, 11.354], [9.806, 7.875, 14.727], [7.42, 2.819, 6.548], [1.883, 1.278, 8.546], [4.438, 5.11, 12.564], [0.444, 3.66, 5.738], [4.423, 2.023, 8.164], [1.805, 4.212, 6.47], [0.62, 0.262, 8.546], [7.039, 9.742, 12.625], [3.784, 10.035, 7.868], [9.432, 7.019, 6.247], [6.34, 7.835, 6.714], [4.424, 10.341, 12.522], [9.691, 5.145, 9.919], [7.087, 8.824, 9.552], [0.375, 9.076, 12.669], [8.34, 2.939, 5.14], [7.462, 1.465, 7.481], [5.118, 7.789, 12.636], [3.77, 0.737, 10.281], [4.271, 3.727, 11.682], [10.029, 4.243, 11.387], [4.93, 6.451, 11.724], [3.541, 6.37, 6.892], [8.438, 3.956, 7.224], [7.633, 10.307, 9.274], [2.795, 9.296, 5.57], [7.33, 2.842, 11.476], [5.598, 9.187, 6.15], [9.441, 0.364, 11.598], [0.24, 7.899, 5.703], [0.472, 10.261, 11.527], [7.437, 2.815, 22.628], [0.935, 9.824, 15.262], [9.616, 8.173, 18.912], [6.094, 4.641, 20.61], [7.437, 9.816, 22.629], [3.599, 1.061, 23.125], [8.675, 2.819, 19.139], [0.933, 6.31, 24.22], [7.481, 1.063, 24.585], [9.965, 6.312, 22.826], [9.964, 2.812, 22.828], [7.225, 2.806, 20.528], [2.228, 4.561, 24.596], [0.934, 2.81, 24.221], [6.053, 8.023, 20.96], [8.585, 8.132, 20.893], [6.074, 1.09, 20.664], [7.48, 4.563, 24.583], [6.188, 2.81, 24.215], [3.382, 4.515, 20.901], [8.851, 4.562, 23.113], [9.917, 4.479, 19.352], [1.964, 6.279, 20.515], [7.244, 9.839, 20.544], [-0.213, 1.061, 24.641], [0.828, 4.521, 20.831], [3.848, 2.92, 15.973], [5.041, 1.06, 24.646], [5.684, 4.827, 17.244], [3.314, 1.047, 20.847], [0.934, 9.81, 24.221], [-0.213, 4.562, 24.642], [2.187, 6.314, 22.639], [3.476, 6.401, 19.125], [4.719, 4.694, 19.169], [8.577, 4.521, 21.019], [2.053, 2.801, 20.483], [9.963, 9.81, 22.83], [0.804, 7.995, 20.342], [0.792, 1.095, 20.627], [4.712, 9.811, 22.833], [6.188, 6.31, 24.214], [2.228, 1.064, 24.598], [5.04, 8.06, 24.646], [4.666, 8.084, 19.514], [8.851, 1.061, 23.113], [0.865, 2.891, 18.752], [2.186, 2.815, 22.638], [7.438, 6.315, 22.628], [7.339, 6.357, 20.57], [0.445, 7.874, 17.367], [2.228, 8.063, 24.595], [3.6, 8.06, 23.124], [8.584, 1.072, 20.967], [9.859, 1.112, 19.123], [5.041, 4.561, 24.646], [7.48, 8.062, 24.583], [9.514, 4.364, 17.237], [1.89, 9.805, 20.465], [5.779, 2.793, 16.749], [-0.214, 8.06, 24.643], [4.712, 2.811, 22.833], [6.031, 6.557, 18.901], [6.188, 9.81, 24.215], [8.851, 8.061, 23.113], [7.925, 6.73, 13.121], [3.283, 8.107, 21.034], [5.21, 1.005, 17.206], [4.712, 6.31, 22.832], [3.599, 4.56, 23.125], [2.186, 9.817, 22.639], [3.424, 2.913, 18.831], [0.815, 5.882, 15.56], [5.907, 2.836, 18.832], [9.345, 6.026, 14.22], [5.612, 7.55, 16.179], [3.247, 9.602, 18.917], [9.762, 1.431, 17.022], [0.914, 5.856, 18.705], [8.192, 6.341, 11.25], [2.639, 4.795, 17.214], [2.814, 7.723, 16.631], [7.761, 5.775, 15.667], [8.886, 6.228, 19.25], [7.567, 2.666, 15.982], [8.621, 9.953, 19.024], [9.373, 3.004, 16.122], [0.628, 9.964, 18.702], [5.826, 9.673, 19.067], [10.155, 5.576, 12.371], [0.426, 3.021, 11.295], [6.774, 6.568, 16.93], [1.667, 6.356, 16.984], [9.543, 3.75, 14.518], [4.714, 0.91, 19.103], [9.1, -0.072, 14.106], [1.751, 9.518, 16.987], [2.38, 1.013, 17.254], [0.998, 2.988, 15.964], [2.388, 2.812, 17.015]]}, "run_times": ["melt and quench of 2 cells with the learned potential PET-MAD, 64 runs (172 atoms): 2,809 to 6,011 s each on 4 vCPUs (AMD EPYC, Intel Xeon).", "r²SCAN relaxation, 128 runs (172 atoms): 131 to 934 s each on 16 vCPUs (AMD EPYC, Intel Xeon).", "HSE06 single point, 4 runs (172 atoms): 763 to 1,164 s each on 16 vCPUs (Intel Xeon)."]}